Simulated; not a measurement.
{"formula": "InPS4", "space_group": "I-4", "property": "relaxed structure and ground state", "method": {"name": "r²SCANh", "program": "dft", "in_general": "The crystal is relaxed with density functional theory in a plane-wave PAW code, using r²SCANh, a hybrid of r²SCAN with a tenth of exact exchange, with spin. DFT starts from a learned potential's guess (PET-MAD or PET-OMat) where that lies near the starting structure, and from the starting structure too where the guess goes far. A few collinear magnetic orders are tried wherever a moment survives, and the relaxation keeps the starting symmetry unless such an order lowers it. All this is at 0 K, for perfectly ordered crystals, without zero-point energy, spin–orbit coupling, a Hubbard U or long-range dispersion forces. Here r²SCAN relaxes each crystal first and searches its magnetic orders. r²SCANh then relaxes it again on a coarser k-mesh, and its energy is corrected to the usual mesh by the change that r²SCAN shows between the two. That leaves an error of about 2 meV per atom in an insulator, and up to 20 in a metal. Where both functionals give a crystal no moments and a gap of over 0.15 eV, and r²SCAN shows that the coarser mesh displaces its structure, that is corrected in the same way."}, "values": {"volume_Å3_per_atom": 24.88, "density_g_per_cm3": 3.05, "formation_energy_eV_per_atom": -0.514, "band_gap_eV": 3.56, "least_direct_gap_eV": 3.63, "magnetic_order": "none"}, "structure": {"cell": {"a": 5.746, "c": 9.044}, "sites": [["In", "2a", 0, 0, 0], ["P", "2c", 0, 0.5, 0.25], ["S", "8g", 0.1958, 0.2697, 0.3692]], "relaxed_in": "r²SCANh", "starting_structure": "a measured one from the Crystallography Open Database", "before_relaxation": {"space_group": "I-4", "cell": {"a": 5.623, "c": 9.058}, "sites": [["In", "2a", 0, 0, 0], ["P", "2c", 0, 0.5, 0.25], ["S", "8g", 0.1943, 0.2611, 0.3698]]}}, "measured": ["Measured at an unlisted temperature: a = 5.623 Å and c = 9.058 Å (Diehl and Carpentier, Acta Crystallographica B 34, 1097, 1978; COD 2106498). The relaxed volume is 4.3% larger. In the measured cell, the relaxed fractional coordinates put every atom within 0.05 Å of its measured place."], "notes_on_the_results": {"notes": ["Relaxed InPS₄: space group I-4, 6 atoms in the primitive cell, 24.88 Å³ per atom, 3.05 g/cm³", "Neighbours: In has 4 S at 2.49 Å [InS₄ tetrahedron, angles 103 to 123°]. P has 4 S at 2.04 Å. S has 1 P at 2.04 Å and 1 In at 2.49 Å (P–S–In 107°).", "Formation energy: −0.514 eV per atom, from tetragonal In (space group I4/mmm), black P (space group Cmce; measured enthalpies start from red P or else from white P, which lies higher) and orthorhombic S₈ (space group Fddd).", "Magnetism: no moments.", "r²SCAN had relaxed the crystal to 24.97 Å³ per atom.", "Band gap (r²SCANh): 3.56 eV, indirect, from the zone-boundary point k = (0.5, 0.5, 0) to Γ. The least direct gap is 3.63 eV, at the zone-boundary point k = (0.5, 0.5, 0). On this structure r²SCAN's gap is 2.92 eV, and its least direct gap is 2.97 eV. Here k is in the reciprocal axes of the conventional cell."]}, "run_times": {"this_calculation": ["r²SCAN single point, 4 runs (6 atoms): from 4 s (32 k-points) to 7 s (245 k-points) on 4 vCPUs (AMD EPYC), summing to 24 s.", "r²SCAN relaxation (6 atoms, 4×4×4 k-mesh, 5 steps): 7 s on 4 vCPUs (AMD EPYC).", "r²SCANh relaxation (6 atoms, 32 k-points, 4 steps): 9 s on 16 vCPUs (AMD EPYC).", "r²SCAN single point with band energies, 2 runs (6 atoms, 4×4×4 k-mesh): 5 s (bands at 18 k-points) and 8 s (bands at 76 k-points) on 4 vCPUs (AMD EPYC).", "r²SCANh single point with band energies (6 atoms, 4×4×4 k-mesh, bands at 2 k-points): 13 s on 16 vCPUs (Intel Xeon).", "Together these used 8.8 vCPU-minutes."]}}